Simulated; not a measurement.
{"formula": "CeCuGa3", "space_group": "I4mm", "property": "relaxed structure and formation energy", "method": {"name": "r²SCAN", "program": "dft", "known_error": "On alloys and other crystals with few anions or none in our tests, it missed measured formation enthalpies by 0.05 eV per atom and volumes by 1.5% on average."}, "notes": ["A learned potential took the relaxation's first steps, and DFT finished it. No distortion of lower symmetry was looked for, except any that an order of spins or orbitals brings, so the crystal may be unstable against one.", "The hull is built from a list of measured and predicted phases of these elements, in the same method. Most of those were relaxed by a learned potential and then loosely by DFT, which in a few left the potential's cell as it was.", "In our tests the cohesive energies of 22 transition metals missed by 0.4 eV per atom on average, and a compound carries its elements' errors in proportion.", "The states at the Fermi level are averaged over about 0.1 eV.", "A label such as Ga1 counts that element's sites, in the structure's order.", "The formation energy is relative to fcc Ce, fcc Cu and α-Ga.", "r²SCAN leaves the 4f electron of trivalent Ce at the Fermi level, which can make an insulator a metal. A partly filled 4f shell has several states in r²SCAN, and a calculation can end in one that is up to 0.1 eV per atom above the lowest.", "r²SCAN can give a metal moments that are too large, or that the real one lacks, and can choose the wrong order.", "The moment on Ce is the spin alone, without the orbital moment, which opposes the spin and is usually larger."], "caution": "Some of these results are doubtful; see the notes after them.", "structure": {"cell": {"a": 4.245, "c": 10.329}, "sites": [["Ce", "2a", 0, 0, 0], ["Cu", "2a", 0, 0, 0.3621], ["Ga", "2a", 0, 0, 0.5922], ["Ga", "4b", 0, 0.5, 0.247]], "relaxed_in": "r²SCAN", "before_relaxation": {"source": "a measured one from the Crystallography Open Database", "space_group": "I4mm", "cell": {"a": 4.249, "c": 10.437}, "sites": [["Ce", "2a", 0, 0, 0], ["Cu", "2a", 0, 0, 0.3856], ["Ga", "2a", 0, 0, 0.6139], ["Ga", "4b", 0, 0.5, 0.2493]]}}, "values": {"formation_energy_eV_per_atom": -0.567, "energy_above_hull_meV_per_atom": 0, "cohesive_energy_eV_per_atom": 3.84, "band_gap_eV": 0.0, "states_at_fermi_level_per_eV_per_atom": 0.42, "unenhanced_sommerfeld_coefficient_mJ_per_K2_per_mol_of_atoms": 1.0, "density_g_per_cm3": 7.37, "volume_Å3_per_atom": 18.61, "magnetic_order": "antiferromagnetic", "kind_of_order_is_decided_in_this_method": false, "net_moment_μB_per_formula_unit": 0.0, "dimensions_of_bonding": 3, "is_polar": true, "nearest_neighbours_Å": {"Cu–Ga": 2.38, "Ce–Ga": 3.15}, "neighbours": {"Ce": "12 Ga (4 at 3.15, 4 at 3.32 and 4 at 3.37 Å) and 4 Cu at 3.32 Å", "Cu": "5 Ga (1 at 2.38 and 4 at 2.43 Å) and 4 Ce at 3.32 Å", "Ga1": "1 Cu at 2.38 Å, 4 Ga at 2.66 Å and 4 Ce at 3.15 Å", "Ga2": "2 Cu at 2.43 Å, 6 Ga (2 at 2.66 and 4 at 3.00 Å) and 4 Ce (2 at 3.32 and 2 at 3.37 Å) [distorted cuboctahedron]"}, "lowest_mixture_of_other_formulas": [{"formula": "Ce2Cu3Ga5", "space_group": "Ibam", "share_of_atoms": 0.581, "formation_energy_eV_per_atom": -0.526, "structure_is_from": "OQMD"}, {"formula": "Ce3Ga8", "space_group": "Immm", "share_of_atoms": 0.213, "formation_energy_eV_per_atom": -0.658, "structure_is_from": "Alexandria"}, {"formula": "CeCuGa6", "space_group": "P4/mmm", "share_of_atoms": 0.206, "formation_energy_eV_per_atom": -0.4, "structure_is_from": "OQMD"}], "energy_above_that_mixture_meV_per_atom": -39}, "measured": ["Measured at an unlisted temperature: a = 4.249 Å and c = 10.437 Å (Subbarao et al., Inorganic Chemistry, 2015; COD 4344612). The relaxed volume is 1.2% smaller. In the measured cell, the relaxed fractional coordinates put every atom within 0.15 Å of its measured place. One Ga atom's 2 nearest Cu in the measured crystal lie at a mean of 2.56 Å, and in the relaxed one the same atoms lie at a mean of 2.43 Å. One Ga atom's 4 nearest Ga in the measured crystal lie at a mean of 2.55 Å, and in the relaxed one the same atoms lie at a mean of 2.66 Å. Either the calculation or the measurement may be at fault, since published coordinates are often much less sure than the cell.", "The measured magnetic order of its Ce atoms is antiferromagnetic, a longitudinal spin-density wave with k = (0.148, 0.148, 0), at 1.7 K, by neutron diffraction, on a powder (Anand et al., arXiv:2112.05336, 2021).", "The measured Néel temperature of its Ce atoms is about 2.3 K, by heat capacity, on a polycrystal (Anand et al., arXiv:2112.05336, 2021).", "The measured direction of the moments is along [110], at 1.7 K, by neutron diffraction, on a powder (Anand et al., arXiv:2112.05336, 2021).", "The measured effective moment of the f ion is 2.37 μB, fitted with a constant term, fitted from 100 to 300 K, from the magnetic susceptibility, on a polycrystal (Anand et al., arXiv:2112.05336, 2021).", "A real order can be non-collinear, or repeat over a longer distance than any of the few arrangements that are calculated.", "Measured on CeCuGa3 (tetragonal BaAl4-type, Cu/Ga disordered, I4/mmm): saturation moment per atom 0.28 μB (single crystal, 2 K, SQUID magnetisation).", "Measured: volume 18.84 Å³/atom (293 K, diffraction)."], "notes_on_the_results": {"notes": ["Learned potentials relaxed some other structures of this formula and put them higher, and DFT didn't calculate them, so one may still be lower. The nearest is in space group I-4m2, and is estimated to lie about 35 meV per atom higher.", "The relaxed crystal is itself among the listed phases, and the Materials Project or the COD lists a sample in its space group.", "The magnetic order is undecided, since the lowest states are too close to rank with confidence.", "In its magnetic order, a distortion strains the crystal by up to 0.2% and shifts atoms by up to 0.01 Å, which is averaged out in the structure that is given."]}, "run_times": {"relaxation_and_ground_state": ["r²SCAN single point, 6 runs: from 22 s (5 atoms, 512 k-points, light settings) to 4.0 min (10 atoms, 256 k-points, spin-polarised, light settings) on 4 vCPUs (AMD EPYC), summing to 9.5 min.", "r²SCAN single point, 5 runs (10 atoms, spin-polarised): from 61 s (256 k-points, light settings) to 17 min (576 k-points) on 16 vCPUs (AMD EPYC), summing to 34 min.", "r²SCAN relaxation (5 atoms, 400 k-points, spin-polarised, 6 steps): 2.4 min on 4 vCPUs (AMD EPYC).", "r²SCAN relaxation, 3 runs (10 atoms, 240 k-points, spin-polarised): from 2.5 min (5 steps) to 16 min (4 steps) on 16 vCPUs (AMD EPYC), summing to 30 min.", "r²SCAN relaxation (10 atoms, 576 k-points, spin-polarised, 4 steps): 14 min on 32 vCPUs (AMD EPYC).", "r²SCAN relaxation, with its SCF unconverged, 3 runs (10 atoms, spin-polarised): from 3.1 min (240 k-points) to 7.5 min (576 k-points) on 16 vCPUs, summing to 14 min.", "r²SCAN single point with band energies (10 atoms, 576 k-points, bands at 314 k-points, spin-polarised): 13 min on 16 vCPUs (AMD EPYC).", "Together these used 33 vCPU-hours."]}}